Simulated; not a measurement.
{"formula": "In2TiTa2Se6", "space_group": "C2/m", "property": "relaxed structure and formation energy", "method": {"name": "r²SCAN+rVV10", "program": "dft", "known_error": "On compounds with a large volume per atom in our tests, it missed measured formation enthalpies by 0.06 eV per atom and volumes by 1.7% on average. Its competing phases and elements may have used any of our builds. Put on one zero, their energies agreed within 0.13 meV per atom in nine of ten, but about one magnetic run in fifty ended in another state."}, "notes": ["The values with spin–orbit coupling rest on a further run, with no atom moved. All the others leave it out.", "The hull is built from a list of measured and predicted phases of these elements, in the same method. Most of those were relaxed by a learned potential and then loosely by DFT, which in a few left the potential's cell as it was.", "In our tests the cohesive energies of 22 transition metals missed by 0.4 eV per atom on average, and a compound carries its elements' errors in proportion.", "The states at the Fermi level are averaged over about 0.1 eV.", "A label such as Se1 counts that element's sites, in the structure's order.", "Our list of phases has no other structure of this formula, so none was compared."], "values": {"formation_energy_eV_per_atom": -0.818, "energy_above_hull_meV_per_atom": 115, "cohesive_energy_eV_per_atom": 4.74, "band_gap_eV": 0.0, "states_at_fermi_level_per_eV_per_atom": 0.32, "unenhanced_sommerfeld_coefficient_mJ_per_K2_per_mol_of_atoms": 0.75, "density_g_per_cm3": 6.75, "volume_Å3_per_atom": 24.91, "magnetic_order": "none", "formation_energy_with_spin_orbit_eV_per_atom": -0.815, "band_gap_with_spin_orbit_eV": 0.0, "states_at_fermi_level_with_spin_orbit_per_eV_per_atom": 0.32, "dimensions_of_bonding": 3, "is_polar": false, "nearest_neighbours_Å": {"Ti–Se": 2.55, "Ta–Se": 2.56, "In–Se": 2.92}, "neighbours": {"In": "4 Se (2 at 2.92 and 2 at 3.40 Å) and 2 In at 3.11 Å", "Ti": "6 Se (4 at 2.55 and 2 at 2.62 Å) and 4 Ta at 3.38 Å [TiSe₆ octahedron, angles 84 to 96°]", "Ta": "6 Se (4 at 2.56 and 2 at 2.75 Å), 1 Ta at 2.87 Å and 2 Ti at 3.38 Å [TaSe₆ octahedron, angles 80 to 112°]", "Se1": "2 Ta at 2.56 Å, 1 Ti at 2.62 Å and 2 In at 3.40 Å", "Se2": "1 Ti at 2.55 Å, 2 Ta at 2.56 and 2.75 Å and 1 In at 2.92 Å"}, "lowest_mixture_of_other_formulas": [{"formula": "TiTa3Se6", "space_group": "P6_322", "share_of_atoms": 0.606, "formation_energy_eV_per_atom": -1.074, "structure_is_by_analogy": true}, {"formula": "InSe", "space_group": "R3m", "share_of_atoms": 0.273, "formation_energy_eV_per_atom": -0.654, "structure_is_from": "the Materials Project"}, {"formula": "Ti2Se3", "space_group": "P-31c", "share_of_atoms": 0.076, "formation_energy_eV_per_atom": -1.372, "structure_is_from": "the Materials Project"}, {"formula": "In", "share_of_atoms": 0.045}], "energy_above_that_mixture_meV_per_atom": 115}, "structure": {"cell": {"a": 6.124, "b": 10.742, "c": 8.592, "beta": 104.16}, "sites": [["In", "4g", 0, 0.2741, 0], ["Ti", "2c", 0, 0, 0.5], ["Ta", "4h", 0, 0.3663, 0.5], ["Se", "4i", 0.3873, 0, 0.7139], ["Se", "8j", 0.1034, 0.1706, 0.3241]], "relaxed_in": "r²SCAN+rVV10", "before_relaxation": {"source": "a calculated one from the Alexandria database", "space_group": "C2/m", "cell": {"a": 6.094, "b": 10.544, "c": 8.874, "beta": 102.15}, "sites": [["In", "4g", 0, 0.2919, 0], ["Ti", "2c", 0, 0, 0.5], ["Ta", "4h", 0, 0.3405, 0.5], ["Se", "4i", 0.3847, 0, 0.6936], ["Se", "8j", 0.1072, 0.1657, 0.3148]]}}, "notes_on_the_results": {"notes": ["DFT reaches this structure both by itself and after a learned potential has taken the relaxation's first steps. No distortion of lower symmetry was looked for, except any that an order of spins or orbitals brings, so the crystal may be unstable against one.", "Through its 4 Se, In shares edges with 1 In and 2 Ta, and corners with 4 Ti and 4 Ta. Through its 6 Se, Ti shares edges with 6 Ta, and corners with 8 In. Through its 6 Se, Ta shares edges with 2 In, 3 Ti and 3 Ta, and corners with 4 In.", "The formation energy is relative to fcc In, ω-Ti (lower in r²SCAN+rVV10 than its usual form), bcc Ta and trigonal Se.", "Weak moments appear on a coarse mesh of k-points, but not on the finest."]}, "run_times": {"relaxation_and_ground_state": ["The learned potential PET-MAD, first guess at the structure, which DFT may not use (11 atoms): 12 s on 4 vCPUs (AMD EPYC).", "r²SCAN+rVV10 single point, 3 runs (11 atoms): from 26 s (120 k-points, light settings) to 38 s (45 k-points, spin-polarised) on 4 vCPUs (Intel Xeon), summing to 93 s.", "r²SCAN+rVV10 single point, 12 runs (spin-polarised): from 8 s (11 atoms, 144 k-points, light settings) to 65 s (22 atoms, 72 k-points, light settings) on 16 vCPUs, summing to 6.0 min.", "r²SCAN+rVV10 relaxation, 4 runs (11 atoms, spin-polarised, 7 steps): from 41 s to 73 s (both of those: 144 k-points) on 16 vCPUs (Intel Xeon), summing to 3.4 min.", "r²SCAN+rVV10 single point with band energies (11 atoms, 180 k-points, bands at 222 k-points): 36 s on 16 vCPUs (Intel Xeon).", "r²SCAN+rVV10 single point with density of states (11 atoms, 81 k-points, 648-point k-mesh for the density of states): 15 s on 16 vCPUs (Intel Xeon).", "r²SCAN+rVV10+SOC single point with density of states (11 atoms, 81 k-points, 648-point k-mesh for the density of states): 70 s on 16 vCPUs (Intel Xeon).", "Together these used 3.1 vCPU-hours."]}}